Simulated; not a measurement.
{"material": "amorphous Sn₇₆Si₂₄ oxide", "nominal_atomic_percent": {"O": 66.67, "Si": 8.0, "Sn": 25.33}, "how_its_cells_were_made": "The learned potential PET-MAD-S 1.6 cooled 6 melts of about 100 atoms (starting temperature 3500 to 4000 K) at 76 to 89 K/ps, with its pressure corrected to DFT's, to 45% of their starting temperature, and then to 300 K in a few ps. VASP, in r²SCAN+rVV10 without spin, then relaxed each glass's atoms and volume at 0 K. Springs kept the hot anions from pairing. So fast a quench leaves more disorder than a real glass has, and the composition may really crystallise or unmix.", "cell": "Number 2 of 6. One cell's values scatter about the glass's.", "atoms_in_the_cell": {"O": 66, "Si": 8, "Sn": 25}, "structure": {"method": "A learned potential's quench, last relaxed in r²SCAN+rVV10 by our DFT code.", "cubic_cell_side_angstrom": 10.994, "positions_angstrom": {"O": [[6.71, 9.4, 10.51], [0.25, 8.97, 1.26], [8.35, 3.49, 5.19], [6.8, 4.87, 8.45], [7.69, 1.16, 0.67], [4.2, 6.04, 7.86], [1.3, 2.04, 4.28], [1.2, 3.26, 1.72], [2.79, 9.28, 9.02], [8.29, 10.03, 2.31], [1.96, 9.31, 3.88], [0.09, 4.63, 3.93], [0.3, 0.68, 2.08], [10.24, 10.5, 6.99], [9.74, 5.36, 1.63], [5.77, 8.49, 5.04], [0.88, 2.62, 9.59], [10.14, 8.63, 4.31], [5.13, 0.55, 10.48], [2.23, 6.81, 0.89], [7.09, 6.58, 6.32], [0.88, 8.01, 6.2], [8.17, 9.16, 6.15], [0.73, 6.93, 2.97], [3.92, 0.07, 3.6], [4.37, 5.98, 5.06], [7.68, 5.1, 0.1], [2.8, 0.87, 8.62], [4.67, 0.36, 6.32], [6.78, 2.65, 6.97], [1.59, 5.68, 5.67], [3.26, 5.07, 10.32], [1.08, 4.54, 8.1], [4.93, 1.99, 1.72], [5.47, 9.54, 2.16], [3.74, 7.54, 3.01], [4.19, 3.22, 8.87], [10.18, 6.32, 6.96], [2.63, 5.13, 3.18], [9.02, 6.16, 4.42], [0.24, 0.2, 10.46], [2.92, 9.79, 0.93], [9.61, 5.95, 9.76], [5.15, 5.13, 2.69], [9.72, 3.02, 10.94], [7.9, 10.82, 8.27], [3.54, 8.56, 6.2], [1.6, 7.06, 9.25], [5.42, 8.79, 8.11], [9.8, 2.48, 3.07], [8.58, 7.61, 0.58], [7.3, 2.43, 9.46], [10.51, 0.14, 4.25], [7.42, 3.62, 2.43], [9.04, 3.92, 8.05], [6.26, 1.98, 4.46], [5.63, 7.07, 10.23], [2.08, 10.88, 6.12], [2.51, 2.83, 6.34], [7.15, 7.35, 2.97], [3.76, 2.95, 4.19], [2.74, 1.34, 0.37], [7.77, 7.76, 8.78], [0.76, 5.14, 10.86], [8.23, 0.82, 5.83], [5.62, 3.86, 10.99]], "Si": [[0.0, 1.52, 3.47], [8.91, 6.08, 0.34], [6.34, 8.24, 9.35], [7.48, 3.39, 8.18], [2.04, 6.09, 10.46], [8.62, 10.56, 6.82], [4.03, 5.98, 3.5], [7.44, 2.19, 5.54]], "Sn": [[4.33, 2.41, 10.71], [7.73, 7.83, 4.77], [10.92, 6.71, 4.8], [0.43, 1.92, 0.48], [2.34, 2.83, 8.27], [7.14, 8.65, 1.5], [2.08, 10.66, 10.18], [5.06, 5.28, 9.52], [10.17, 9.86, 2.59], [0.83, 5.18, 1.95], [3.3, 1.25, 5.18], [4.04, 9.14, 4.29], [1.21, 6.47, 7.46], [0.46, 9.86, 5.56], [1.96, 3.95, 4.69], [5.52, 3.26, 3.17], [1.93, 8.35, 2.09], [7.13, 0.37, 9.97], [9.04, 4.29, 3.52], [8.42, 6.18, 7.87], [3.65, 10.16, 7.51], [10.55, 4.17, 9.45], [4.38, 0.05, 1.56], [7.68, 3.16, 0.46], [5.09, 7.2, 6.54]]}}, "density": {"method": "The volume that VASP's r²SCAN+rVV10 gave after the learned potential's quench.", "known_error": "It was 4% from the measured density (root mean square) in 45 oxide glasses and dense films.", "g_per_cm3": 5.31}, "thermal_conductivity": {"method": "Calculated by the harmonic theory of Allen and Feldman, in r²SCAN+rVV10 without spin, by our plane-wave PAW DFT code. That relaxed the cell's atoms again at its volume, to 0.003 eV/Å, and found its force constants by perturbation theory, at 500 eV and Γ. They were interpolated to 4×4×4 wavevectors, with the long-ranged forces of the Born charges. A mode's diffusivity sums its couplings to the others by the heat flux, and we gave that sum's delta function a Gaussian's standard deviation of 1.2 meV, which is four spacings of the lower half of the modes. The modes have Bose–Einstein statistics, and the structure is frozen at every temperature. Anharmonicity, the long free paths of sound waves, any electrons' heat and a film's interfaces are left out.", "known_error": "It usually reads low, and it failed its check on films. For about 55 bulk oxide glasses at room temperature, it gave a median 0.8 of the measured value, and 0.65 to 1.1 for eight in ten. About a quarter of those were measured as diffusivities, which we multiplied by our own heat capacities. For 19 oxide and nitride films the median was 0.8 too, but that range was 0.5 to 1.6, and it predicted the changes between one laboratory's films no better than assuming none. In–Zn and In–Ga–Zn oxides read 0.45 to 0.75, and no oxide of Hf or Zr could be checked. Other temperatures are nearly unchecked, and the cold values can be much lower still, as Si₃N₄'s was at 100 K.", "at_300_k_w_per_m_k": 0.681, "along_x_y_and_z_at_300_k_w_per_m_k": [0.603, 0.743, 0.697], "by_temperature_w_per_m_k": {"100 K": 0.393, "150 K": 0.512, "200 K": 0.59, "250 K": 0.643, "300 K": 0.681, "400 K": 0.729, "500 K": 0.755, "600 K": 0.772}}, "dielectric_response": {"method": "Perturbation theory in r²SCAN+rVV10 by our DFT code, on a shifted 2×2×2 mesh, with the ions' part from the harmonic modes at Γ. One soft mode can dominate that part in a cell.", "known_error": "These weren't themselves checked against measurements. In 356 oxide cells both constants were a median 2% above those of a method in VASP, whose static constant erred by about 25% against measured oxides. That one was 1.6 to 1.8 times too high for five of nine films with much La or Zr, and only 0.4 to 0.6 of the four highest measured constants, those of Nb₂O₅, SrTa₂O₆, LaLuO₃ and a bismuth borate.", "electronic_dielectric_constant": 3.61, "static_dielectric_constant": 12.4, "mean_born_charges_e": {"O": -1.92, "Si": 3.43, "Sn": 3.98}}, "run_times": ["r²SCAN+rVV10 relaxation, perturbation theory with a field and Allen–Feldman sums in our DFT code (99 atoms): 543 s on 16 vCPUs (AMD EPYC)."]}